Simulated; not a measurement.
{"formula": "AgCuO2", "space_group": "P6_3/mmc", "property": "electric field gradients and quadrupole couplings", "method": {"name": "r²SCAN+U (U = 3 eV on Cu)", "program": "dft", "known_error": "In our tests on 74 crystals, none a known magnet or with a U, 83 quadrupole couplings lay typically 10% from the measured ones, but small ones can be far off, and in four salts with nearly degenerate d orbitals Fe's Mössbauer splittings were mostly 1.6 to 3 times too large."}, "notes": ["The gradients are for atoms at rest. Vzz is the tensor's principal value of largest size. A coupling is the size of eQVzz/h, for the isotope's tabulated quadrupole moment Q (Stone, IAEA, INDC(NDS)-0833, 2021).", "The gradients are those of the magnetic state, whose order, uneven filling of the orbitals or slight distortion can give a site a gradient or an asymmetry that the structure's symmetry forbids. Where it makes a site's atoms differ, the largest is given. An NQR line leaves out the hyperfine field of that order, which would split it.", "The remaining notes are on the crystal's structure and ground state.", "A real form can lie above another if it is made at high pressure or temperature. DFT can also misrank two forms, as r²SCAN puts rutile above anatase, and hcp Co above bcc.", "A non-collinear magnetic order, of which none was calculated, may be lower.", "In our tests on ten oxides and oxychlorides of divalent Cu, the gap in r²SCAN with a U missed measured ones by 0.4 eV on average, and was from 1.0 too narrow to 0.4 too wide.", "r²SCAN+U can choose the wrong magnetic order, or give one to a crystal that really has none.", "Where Cu is beyond divalent, the gap and the moments can be false: r²SCAN with a U gave both to LaCuO₃, whose films are paramagnetic metals (Wang et al., arXiv:2504.07369, 2025)."], "caution": "The crystal's structure or ground state is in some doubt; see the notes after the results.", "structure": {"cell": {"a": 2.965, "c": 12.305}, "sites": [["Ag", "2c", "1/3", "2/3", 0.25], ["Cu", "2a", 0, 0, 0], ["O", "4f", "1/3", "2/3", 0.0825]], "relaxed_in": "r²SCAN+U (U = 3 eV on Cu)", "starting_structure": "a calculated one from the Alexandria database"}, "values": {"sites": {"Ag": {"Vzz_1e21_V_per_m2": -17.7, "asymmetry": 0.0}, "Cu": {"Vzz_1e21_V_per_m2": 0.56, "asymmetry": 0.0, "Vzz_axis": "along c", "isotope": "63Cu", "quadrupole_coupling_size_MHz": 2.99, "highest_NQR_line_MHz": 1.49}, "O": {"Vzz_1e21_V_per_m2": 3.6, "asymmetry": 0.0, "isotope": "17O", "quadrupole_coupling_size_MHz": 2.23, "highest_NQR_line_MHz": 0.669}}}, "ground_state": {"method": "r²SCAN+U", "program": "dft", "energy_above_hull_meV_per_atom": 25, "magnetic_order": "antiferromagnetic"}, "notes_on_the_results": {"notes": ["By Löwdin's projections, Cu's d orbitals hold 9.07 electrons, and dxy + dx²−y² − (dxz + dyz)/2 − dz² is −0.05, with z along the axis of Vzz. These counts move charge from anions to cations, so they compare only between sites with like neighbours, and to about 0.03 electron. A positive imbalance makes Vzz more positive, but uneven p orbitals, which aren't counted, often outweigh it.", "The remaining notes are on the crystal's structure and ground state.", "Another structure of this formula, one from the Materials Project in space group P2/m, lies 7 meV per atom below the crystal.", "The electrons with a U may settle in several states, and this is the lowest that a search found in this cell."]}, "run_times": {"this_property": ["r²SCAN+U single point with electric field gradients (8 atoms, 507 k-points, spin-polarised): 32 s on 4 vCPUs (Intel Xeon).", "r²SCAN+U single point (8 atoms, 507 k-points, spin-polarised): 33 s on 4 vCPUs (Intel Xeon).", "Together these used 4.3 vCPU-minutes."]}}